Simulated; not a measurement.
{"formula": "CuInSeS", "space_group": "I2_12_12_1", "property": "shifts of the vibrations at Γ with pressure", "method": {"name": "harmonic modes at Γ, from force constants by perturbation theory in r²SCAN, in cells with 1% less and more volume, with the shape and atoms relaxed", "program": "The DFT code, with our own scripts for the modes and their slopes", "known_error": "In our tests on 14 insulators without moments, half of 62 measured slopes, all under 10 cm⁻¹ per GPa, were met within 0.4, and nine in ten within 1.1."}, "notes": ["A Grüneisen parameter is −d ln ν/d ln V, and a slope is that times the frequency over the bulk modulus, both at zero pressure and 0 K.", "In our tests, two codes' Grüneisen parameters differed by up to 0.15 for lines above 170 cm⁻¹, and mostly by up to 0.4 for those from 90 to 150, and none under 90 was compared. For a line near 90 cm⁻¹ that pressure softens fast, they were −5.9 and −4.4.", "Polar modes are taken at their transverse frequencies.", "The remaining notes are on the crystal's structure and ground state.", "r²SCAN puts Cu's and Ag's filled d levels too high, so such a compound's gap is typically 0.6 to 1.1 eV too narrow, and can close."], "structure": {"cell": {"a": 5.654, "b": 5.663, "c": 11.411}, "sites": [["Cu", "4c", 0, 0.25, 0.1399], ["In", "4c", 0, 0.25, 0.6274], ["Se", "4b", 0.25, 0.464, 0], ["S", "4a", 0.2276, 0, 0.25]], "relaxed_in": "r²SCAN", "starting_structure": "a calculated one from the Materials Project"}, "values": {"highest_mode_slope_cm-1_per_GPa": 6.6, "highest_mode_gruneisen_parameter": 1.47, "least_gruneisen_parameter_of_modes_from_50_cm-1": -1.3, "modes": [{"frequency_cm-1": 62, "symmetry": "B3", "allowed_in": "Raman and infrared", "gruneisen_parameter": -1.1, "slope_cm-1_per_GPa": -1.1, "kinetic_energy_and_motion": "Cu 59%, In 20%"}, {"frequency_cm-1": 67, "symmetry": "B2", "allowed_in": "Raman and infrared", "gruneisen_parameter": -1.3, "slope_cm-1_per_GPa": -1.3, "kinetic_energy_and_motion": "Cu 43%, In 35%"}, {"frequency_cm-1": 71, "symmetry": "B1", "allowed_in": "Raman and infrared", "gruneisen_parameter": 0.0, "slope_cm-1_per_GPa": 0.0, "kinetic_energy_and_motion": "Cu 45%, In 34%, Se 17%"}, {"frequency_cm-1": 75, "symmetry": "B3", "allowed_in": "Raman and infrared", "gruneisen_parameter": -0.7, "slope_cm-1_per_GPa": -0.8, "kinetic_energy_and_motion": "In 53%, Se 27%, Cu 18%"}, {"frequency_cm-1": 85, "symmetry": "A", "allowed_in": "Raman", "gruneisen_parameter": 0.3, "slope_cm-1_per_GPa": 0.4, "kinetic_energy_and_motion": "Cu 41%, In 40%, Se 15%"}, {"frequency_cm-1": 86, "symmetry": "B2", "allowed_in": "Raman and infrared", "gruneisen_parameter": 0.1, "slope_cm-1_per_GPa": 0.1, "kinetic_energy_and_motion": "In 49%, Cu 39%"}, {"frequency_cm-1": 123, "symmetry": "B2", "allowed_in": "Raman and infrared", "gruneisen_parameter": 2.5, "slope_cm-1_per_GPa": 4.6, "kinetic_energy_and_motion": "Cu 77%"}, {"frequency_cm-1": 146, "symmetry": "B3", "allowed_in": "Raman and infrared", "gruneisen_parameter": 2.1, "slope_cm-1_per_GPa": 4.5, "kinetic_energy_and_motion": "Cu 67%, In 32%"}, {"frequency_cm-1": 149, "symmetry": "A", "allowed_in": "Raman", "gruneisen_parameter": 2.0, "slope_cm-1_per_GPa": 4.5, "kinetic_energy_and_motion": "Cu 58%, In 32%"}, {"frequency_cm-1": 163, "symmetry": "B3", "allowed_in": "Raman and infrared", "gruneisen_parameter": 3.1, "slope_cm-1_per_GPa": 7.4, "kinetic_energy_and_motion": "Se 66%, Cu 31%"}, {"frequency_cm-1": 170, "symmetry": "B1", "allowed_in": "Raman and infrared", "gruneisen_parameter": 2.84, "slope_cm-1_per_GPa": 7.2, "kinetic_energy_and_motion": "Se 69%, Cu 28%"}, {"frequency_cm-1": 196, "symmetry": "A", "allowed_in": "Raman", "gruneisen_parameter": 1.46, "slope_cm-1_per_GPa": 4.3, "kinetic_energy_and_motion": "Se 74%, In 20%"}, {"frequency_cm-1": 198, "symmetry": "B1", "allowed_in": "Raman and infrared", "gruneisen_parameter": 1.31, "slope_cm-1_per_GPa": 3.9, "kinetic_energy_and_motion": "Se 80%, In 17%"}, {"frequency_cm-1": 206, "symmetry": "B2", "allowed_in": "Raman and infrared", "gruneisen_parameter": 1.38, "slope_cm-1_per_GPa": 4.2, "kinetic_energy_and_motion": "Se 49%, In 48%"}, {"frequency_cm-1": 212, "symmetry": "B3", "allowed_in": "Raman and infrared", "gruneisen_parameter": 1.47, "slope_cm-1_per_GPa": 4.6, "kinetic_energy_and_motion": "Se 64%, In 35%"}, {"frequency_cm-1": 261, "symmetry": "B2", "allowed_in": "Raman and infrared", "gruneisen_parameter": 2.42, "slope_cm-1_per_GPa": 9.4, "kinetic_energy_and_motion": "S 78%, Cu 16%; stretches Cu–S"}, {"frequency_cm-1": 268, "symmetry": "B1", "allowed_in": "Raman and infrared", "gruneisen_parameter": 1.85, "slope_cm-1_per_GPa": 7.4, "kinetic_energy_and_motion": "S 88%; stretches Cu–S"}, {"frequency_cm-1": 283, "symmetry": "B3", "allowed_in": "Raman and infrared", "gruneisen_parameter": 1.75, "slope_cm-1_per_GPa": 7.4, "kinetic_energy_and_motion": "S 79%, In 16%"}, {"frequency_cm-1": 294, "symmetry": "B2", "allowed_in": "Raman and infrared", "gruneisen_parameter": 1.46, "slope_cm-1_per_GPa": 6.4, "kinetic_energy_and_motion": "S 87%"}, {"frequency_cm-1": 297, "symmetry": "A", "allowed_in": "Raman", "gruneisen_parameter": 1.66, "slope_cm-1_per_GPa": 7.3, "kinetic_energy_and_motion": "S 90%"}, {"frequency_cm-1": 300, "symmetry": "B1", "allowed_in": "Raman and infrared", "gruneisen_parameter": 1.47, "slope_cm-1_per_GPa": 6.6, "kinetic_energy_and_motion": "S 93%"}], "bulk_modulus_GPa": 67, "percent_change_of_axes_for_1_percent_of_volume": {"a": 0.35, "b": 0.32, "c": 0.33}}, "ground_state": {"method": "r²SCAN", "program": "dft", "energy_above_hull_meV_per_atom": 5, "magnetic_order": "none"}, "notes_on_the_results": {"notes": ["A separate calculation of its harmonic spectrum, by frozen waves, found no imaginary mode at its own wavevectors."]}, "run_times": {"this_property": ["r²SCAN relaxation in a fixed cell, 6 runs (8 atoms, 200 k-points): from 10 s (3 steps) to 16 s (4 steps) on 16 vCPUs (AMD EPYC), summing to 76 s.", "r²SCAN DFPT Γ-point phonons with their ground state, 3 runs (8 atoms, 200 k-points): 33 to 42 s each on 16 vCPUs (AMD EPYC), summing to 1.9 min.", "Together these used 51 vCPU-minutes."]}}